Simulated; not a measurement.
{"formula": "Ba2Pd5Si4", "space_group": "Cmce", "property": "electric field gradients and quadrupole couplings", "method": {"name": "r²SCAN", "program": "our DFT code", "known_error": "In our tests on 74 crystals, 83 quadrupole couplings of various elements lay typically 10% from the measured ones, and within 25% four times in five, though small ones can be far off."}, "notes": ["The gradients are for atoms at rest. Vzz is the tensor's principal value of largest size. A coupling is the size of eQVzz/h, for the isotope's tabulated quadrupole moment Q (Stone, IAEA, INDC(NDS)-0833, 2021). A site's number counts its element's sites in the structure's order."], "caution": "Some of these results are doubtful; see the notes after them.", "values": {"sites": {"Ba": {"Vzz_1e21_V_per_m2": 13.7, "asymmetry": 0.96, "Vzz_axis": "at 67° to its shortest bond (to Pd)", "isotope": "137Ba", "quadrupole_coupling_size_MHz": 78.2, "highest_NQR_line_MHz": 44.7}, "Pd1": {"Vzz_1e21_V_per_m2": 5.85, "asymmetry": 0.24, "isotope": "105Pd", "quadrupole_coupling_size_MHz": 93.3, "highest_NQR_line_MHz": 27.7}, "Pd2": {"Vzz_1e21_V_per_m2": -6.82, "asymmetry": 0.68, "isotope": "105Pd", "quadrupole_coupling_size_MHz": 109, "highest_NQR_line_MHz": 30.4}, "Pd3": {"Vzz_1e21_V_per_m2": 8.19, "asymmetry": 0.95, "isotope": "105Pd", "quadrupole_coupling_size_MHz": 131, "highest_NQR_line_MHz": 34.9}, "Si": {"Vzz_1e21_V_per_m2": 2.77, "asymmetry": 0.43}}}, "structure": {"cell": {"a": 11.027, "b": 13.892, "c": 5.76}, "sites": [["Ba", "8f", 0, 0.1444, 0.4636], ["Pd", "4a", 0, 0, 0], ["Pd", "8e", 0.25, 0.0251, 0.25], ["Pd", "8e", 0.25, 0.2283, 0.25], ["Si", "16g", 0.1765, 0.1226, 0.9364]], "relaxed_in": "r²SCAN", "starting_structure": "a guess, made by putting other elements into another crystal's structure, and relaxing or resizing it with learned potentials"}, "ground_state": {"method": "r²SCAN", "program": "our DFT code", "energy_above_hull_meV_per_atom": 0, "magnetic_order": "none"}, "notes_on_the_results": {"notes": ["The gradient at Pd1, Pd2 and Pd3 is what is left of large parts that cancel. In our repeats of gradients over 0.3 × 10²¹ V/m² that passed our other checks, our DFT code's and VASP's sizes differed by over a quarter at 3 of 36 sites of Pd and 12 of 55 of Pt.", "At Pd1, Pd2, Pd3 and Si, a coarser mesh of k-points may change the gradient by up to a quarter, or by 0.04 × 10²¹ V/m² where it is small.", "Where the asymmetry is near 1, Vzz's sign and axis say little."]}, "run_times": {"this_property": ["Our DFT code, r²SCAN single point with electric field gradients, 2 runs (22 atoms): 13 s (224 k-points) and 45 s (432 k-points) on 16 vCPUs."]}}